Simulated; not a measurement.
{"material": "amorphous SiO₂/largely crystalline HfO₂ with an oxide layer of 75% Mg and 25% Ta", "family": "dipole layers between amorphous silica and largely crystalline hafnia", "design": {"dopant": "Mg", "codopant": "Ta", "share": 25}, "added_cations_1e14_per_cm2": {"Mg": 5.44, "Ta": 1.81}, "method": "Learned potentials made this structure. NEP89 quenched the two films, and PET-MAD relaxed them, and then, with every mass set to 25 u, melted the middle of the stack at 5000 K, held it at 3200 K for 4.5 ps, cooled it to 1400 K in 9 ps and then to 100 K, and relaxed it. r²SCAN at 500 eV (PAW, Γ point, dipole correction) then relaxed it for up to 12 steps, towards 0.12 eV/Å. Atoms tagged 0 stayed where the potentials put them, and those tagged 2 moved as one body. The undoped stacks' and crystalline oxides' values were calculated beforehand in the DFT code, with the same PAW files. A threshold shift is the vacuum step of a blank, which is the same stack with a layer of HfO₂, less this stack's.", "check_against_measurements": "This method missed its check: for six elements, differences between mean shifts were 0.32 V off, where 0.25 was allowed and predicting no change gives 0.44. That supports a large change's direction, and not its size. The other quantities are unchecked.", "limits": "There is no silicon channel, gate metal or fixed charge, and the layer was put at the interface by hand. The potentials have no explicit long-range electrostatics. PET-MAD's energies favour large dipoles more than r²SCAN's do, so it probably exaggerates differences between layers. The slab's free faces can set its gap. The melt's height is fixed by an assumed volume for each oxide, which the added thickness mostly repeats.", "note": "This is one small glass. Its step scatters from glass to glass by 0.6 to 1.2 V, depending on the layer, so only the mean of many is a prediction. A state's shares are as the DFT code divides it among the atoms, and another division would give other shares.", "zero_of_the_shifts": "The blank only adds HfO₂ to HfO₂, which should shift nothing, yet its vacuum step lies 0.26 ± 0.05 V from that of the stack with no layer, for an unknown cause. So the zero of these shifts is unsure by about that much, and those from the blank were mostly more negative than the measured ones.", "threshold_shift_of_all_cells_V": {"mean": -0.267, "standard_error": 0.081, "cells": 128, "mean_from_the_stack_with_no_layer": -0.003}, "r2SCAN": {"vacuum_step_hafnia_less_silica_eV": -1.613, "slab_gap_eV": 4.218, "highest_filled_state_shares": {"O": 0.94, "Si": 0.0, "Hf": 0.05, "Mg": 0.0, "Ta": 0.0}, "lowest_empty_state_shares": {"O": 0.39, "Si": 0.01, "Hf": 0.06, "Mg": 0.02, "Ta": 0.52}, "threshold_shift_V": 0.185, "largest_force_left_eV_per_angstrom": 0.1, "dopants": {"Mg": {"effective_coordination_number": 4.56, "oxygen_bond_angstrom": 2.035, "share_of_its_oxygens_on_Si": 0.62, "share_of_its_oxygens_on_Hf": 0.48}, "Ta": {"effective_coordination_number": 4.66, "oxygen_bond_angstrom": 1.918, "share_of_its_oxygens_on_Si": 0.4, "share_of_its_oxygens_on_Hf": 0.7}}, "Si_O_Si_bridges": 38, "oxygens_on_one_Si": 20, "O_O_bonds": 0}, "structure_from_the_learned_potentials": {"cell_angstrom": [10.5, 10.5, 28.0], "elements": "O Si Si Si O O O Si O O O Si Si O Si O Si Si Si O Si O O Si O O O Si Si O O O O O Si O O Si O O Si O O O O Si O O Si O O O O Si O Si O O O Si Si O O Si O O O O O O O O O O O O O O O Hf O O O Hf O O O Hf O O Hf O Hf O O O O Hf O O O Hf O O Hf O O Hf Hf Hf O O O Hf O Hf O O O O O Hf Hf Hf Hf O O O Hf Hf O O Hf O O O Hf Hf Hf O Hf O O O O Mg O O O Mg O Ta Mg O O Ta O O Mg Mg O O Mg", "tags": "0011110000011011100100011010011000111010011111001101010011111000110111101221211111121212122121112112222112212112212122121212211112221222112122211111111111111111111", "positions_angstrom": [[3.377, 3.662, 5.892], [4.443, 4.417, 6.876], [7.364, 6.738, 8.934], [1.672, 2.14, 11.076], [6.149, 8.979, 13.461], [7.687, 5.824, 10.257], [4.053, 10.207, 8.34], [3.452, 9.07, 7.338], [10.32, 10.194, 5.705], [0.429, 7.787, 6.988], [9.6, 4.135, 7.203], [5.089, 5.71, 17.55], [5.116, 0.063, 9.51], [0.727, 4.237, 5.248], [6.305, 2.505, 10.43], [2.09, 1.136, 12.284], [1.21, 7.821, 11.393], [1.226, 7.245, 8.337], [0.24, 4.218, 8.322], [3.73, 5.688, 13.208], [5.361, 7.169, 6.82], [0.87, 9.965, 8.16], [9.397, 2.346, 5.214], [6.727, 7.842, 12.377], [0.752, 1.39, 9.959], [4.699, 8.564, 6.433], [9.147, 10.411, 9.633], [9.644, 3.925, 5.616], [10.428, 0.563, 8.835], [0.942, 9.28, 11.99], [7.576, 8.843, 11.35], [4.219, 6.012, 6.753], [7.773, 5.666, 7.848], [6.551, 6.678, 5.828], [0.52, 3.074, 13.384], [5.431, 1.644, 9.38], [9.929, 4.133, 9.718], [0.819, 9.331, 6.66], [7.567, 3.177, 9.684], [2.749, 7.837, 8.175], [1.814, 3.294, 6.094], [8.35, 8.015, 9.006], [0.918, 3.354, 11.845], [6.24, 2.206, 16.698], [3.997, 0.173, 13.761], [3.943, 6.479, 11.796], [6.019, 4.172, 6.483], [0.948, 5.666, 8.433], [7.937, 9.345, 9.832], [6.568, 9.907, 9.212], [9.992, 1.498, 7.582], [0.623, 6.541, 12.234], [1.41, 1.772, 5.684], [3.947, 4.028, 10.004], [2.364, 9.515, 6.209], [7.235, 5.285, 6.338], [2.876, 7.753, 11.658], [2.887, 2.857, 10.315], [0.797, 7.736, 9.841], [8.45, 4.344, 10.41], [6.247, 2.463, 15.108], [4.112, 3.984, 8.4], [5.928, 7.349, 8.348], [10.37, 1.303, 6.0], [7.589, 6.815, 13.181], [8.464, 4.037, 11.982], [1.483, 3.366, 7.692], [6.759, 1.632, 11.721], [4.579, 10.221, 10.998], [4.657, 2.815, 14.641], [3.542, 5.511, 10.548], [8.346, 4.826, 5.222], [1.491, 0.324, 15.043], [3.372, 5.537, 20.968], [10.371, 0.286, 20.965], [8.605, 2.089, 19.025], [6.871, 8.065, 20.778], [5.052, 4.352, 18.519], [6.326, 6.671, 17.977], [3.204, 8.408, 18.697], [8.721, 6.905, 19.067], [0.346, 1.983, 16.988], [6.361, 9.899, 16.906], [10.372, 4.063, 22.354], [3.697, 6.575, 17.823], [8.62, 2.77, 22.725], [1.724, 4.188, 19.022], [1.622, 1.4, 21.248], [1.763, 1.647, 19.045], [5.121, 8.022, 22.733], [3.372, 4.062, 22.35], [5.058, 9.141, 18.996], [5.124, 1.399, 21.248], [8.974, 9.776, 14.457], [1.597, 6.962, 19.161], [10.288, 4.402, 13.94], [3.37, 2.811, 20.764], [9.882, 8.468, 15.686], [5.01, 1.708, 19.025], [1.626, 5.21, 22.784], [3.372, 0.284, 20.962], [8.622, 6.655, 21.265], [1.621, 2.769, 22.718], [10.229, 4.727, 17.55], [1.6, 5.622, 17.607], [8.622, 10.466, 22.782], [10.373, 5.539, 20.972], [6.94, 8.608, 18.479], [10.371, 9.319, 22.36], [1.524, 0.373, 17.342], [3.312, 1.542, 16.644], [5.122, 2.768, 22.72], [10.364, 2.815, 20.766], [8.615, 6.024, 17.286], [5.122, 5.209, 22.783], [10.261, 8.516, 18.803], [10.363, 8.066, 20.779], [8.619, 8.023, 22.74], [1.506, 9.552, 19.014], [6.87, 2.813, 20.765], [8.001, 8.047, 16.481], [8.621, 1.402, 21.25], [6.8, 2.884, 18.534], [5.124, 6.651, 21.261], [6.873, 4.062, 22.353], [8.568, 9.528, 19.049], [2.955, 4.154, 16.854], [10.37, 9.759, 17.074], [7.105, 9.607, 15.106], [3.372, 9.318, 22.357], [6.874, 5.538, 20.97], [1.623, 10.465, 22.778], [10.448, 2.96, 18.572], [5.121, 10.464, 22.779], [1.619, 8.023, 22.732], [8.624, 5.211, 22.786], [3.638, 4.636, 14.931], [3.339, 3.003, 18.523], [6.872, 9.317, 22.359], [1.902, 5.776, 15.35], [1.622, 6.652, 21.262], [6.873, 0.284, 20.965], [3.37, 8.062, 20.776], [0.07, 7.191, 17.203], [0.819, 8.08, 14.402], [0.226, 10.462, 13.41], [10.01, 1.816, 13.459], [7.281, 3.485, 14.427], [2.0, 3.05, 14.236], [5.646, 0.282, 12.62], [9.405, 6.369, 15.104], [0.544, 6.223, 14.119], [4.788, 0.278, 17.58], [7.65, 4.38, 17.632], [3.187, 9.591, 17.114], [2.965, 1.373, 14.703], [6.644, 0.997, 14.409], [5.151, 5.393, 15.952], [8.173, 5.084, 13.642], [8.13, 2.332, 12.965], [5.298, 3.717, 10.851], [5.405, 7.175, 11.66], [2.953, 9.866, 12.048]]}, "structure_after_r2SCAN": {"cell_angstrom": [10.5, 10.5, 28.0], "elements": "O Si Si Si O O O Si O O O Si Si O Si O Si Si Si O Si O O Si O O O Si Si O O O O O Si O O Si O O Si O O O O Si O O Si O O O O Si O Si O O O Si Si O O Si O O O O O O O O O O O O O O O Hf O O O Hf O O O Hf O O Hf O Hf O O O O Hf O O O Hf O O Hf O O Hf Hf Hf O O O Hf O Hf O O O O O Hf Hf Hf Hf O O O Hf Hf O O Hf O O O Hf Hf Hf O Hf O O O O Mg O O O Mg O Ta Mg O O Ta O O Mg Mg O O Mg", "tags": "0011110000011011100100011010011000111010011111001101010011111000110111101221211111121212122121112112222112212112212122121212211112221222112122211111111111111111111", "positions_angstrom": [[3.377, 3.662, 5.892], [4.443, 4.417, 6.876], [7.379, 6.772, 8.905], [1.624, 2.238, 11.052], [6.091, 9.107, 13.362], [7.717, 5.895, 10.242], [4.053, 10.207, 8.34], [3.452, 9.07, 7.338], [10.32, 10.194, 5.705], [0.429, 7.787, 6.988], [9.6, 4.135, 7.203], [5.012, 5.996, 17.405], [5.118, 0.121, 9.474], [0.727, 4.237, 5.248], [6.289, 2.572, 10.355], [2.039, 1.255, 12.293], [1.165, 7.941, 11.316], [1.226, 7.245, 8.337], [0.24, 4.218, 8.322], [3.668, 5.838, 13.1], [5.361, 7.169, 6.82], [0.87, 9.965, 8.16], [9.397, 2.346, 5.214], [6.664, 7.94, 12.312], [0.749, 1.421, 9.951], [4.699, 8.564, 6.433], [9.147, 10.44, 9.637], [9.644, 3.925, 5.616], [10.428, 0.563, 8.835], [0.917, 9.422, 11.87], [7.58, 8.872, 11.295], [4.219, 6.012, 6.753], [7.773, 5.666, 7.848], [6.551, 6.678, 5.828], [0.442, 3.261, 13.318], [5.423, 1.699, 9.308], [9.913, 4.139, 9.702], [0.819, 9.331, 6.66], [7.52, 3.274, 9.596], [2.749, 7.837, 8.175], [1.814, 3.294, 6.094], [8.345, 8.067, 8.93], [0.858, 3.466, 11.774], [6.128, 2.42, 16.591], [3.958, 0.311, 13.686], [3.901, 6.6, 11.687], [6.019, 4.172, 6.483], [0.948, 5.666, 8.433], [7.93, 9.378, 9.782], [6.562, 9.954, 9.18], [9.992, 1.498, 7.582], [0.549, 6.681, 12.15], [1.41, 1.772, 5.684], [3.93, 4.087, 9.99], [2.364, 9.515, 6.209], [7.235, 5.285, 6.338], [2.828, 7.864, 11.553], [2.868, 2.928, 10.328], [0.733, 7.793, 9.784], [8.432, 4.393, 10.358], [6.163, 2.64, 14.994], [4.112, 3.984, 8.4], [5.928, 7.349, 8.348], [10.37, 1.303, 6.0], [7.475, 6.898, 13.144], [8.426, 4.071, 11.923], [1.483, 3.366, 7.692], [6.764, 1.684, 11.624], [4.553, 10.324, 10.959], [4.59, 2.996, 14.504], [3.526, 5.59, 10.467], [8.346, 4.826, 5.222], [1.419, 0.513, 14.931], [3.288, 5.88, 20.814], [10.287, 0.629, 20.811], [8.519, 2.413, 18.887], [6.787, 8.407, 20.624], [4.981, 4.65, 18.385], [6.242, 6.964, 17.823], [3.134, 8.713, 18.534], [8.63, 7.216, 18.91], [0.242, 2.26, 16.842], [6.284, 10.134, 16.76], [10.288, 4.406, 22.2], [3.62, 6.855, 17.689], [8.536, 3.112, 22.571], [1.642, 4.495, 18.893], [1.538, 1.742, 21.094], [1.671, 1.959, 18.9], [5.037, 8.364, 22.58], [3.288, 4.404, 22.197], [4.98, 9.434, 18.856], [5.039, 1.741, 21.094], [8.898, 9.972, 14.276], [1.52, 7.283, 19.015], [10.214, 4.595, 13.86], [3.286, 3.153, 20.61], [9.851, 8.732, 15.536], [4.922, 2.007, 18.892], [1.542, 5.552, 22.631], [3.288, 0.626, 20.808], [8.538, 6.998, 21.111], [1.537, 3.112, 22.565], [10.145, 5.023, 17.428], [1.53, 5.91, 17.488], [8.538, 10.808, 22.628], [10.288, 5.882, 20.818], [6.867, 8.888, 18.35], [10.287, 9.661, 22.206], [1.441, 0.665, 17.199], [3.208, 1.814, 16.497], [5.038, 3.111, 22.566], [10.28, 3.157, 20.613], [8.547, 6.303, 17.134], [5.038, 5.551, 22.63], [10.191, 8.818, 18.645], [10.279, 8.408, 20.625], [8.535, 8.365, 22.586], [1.436, 9.866, 18.864], [6.786, 3.155, 20.611], [7.96, 8.304, 16.327], [8.537, 1.745, 21.096], [6.713, 3.192, 18.379], [5.04, 6.993, 21.108], [6.789, 4.404, 22.199], [8.498, 9.832, 18.866], [2.888, 4.414, 16.745], [10.299, 10.036, 16.913], [7.047, 9.771, 14.99], [3.288, 9.66, 22.203], [6.79, 5.88, 20.816], [1.539, 10.807, 22.625], [10.365, 3.256, 18.416], [5.037, 10.807, 22.626], [1.535, 8.365, 22.578], [8.54, 5.553, 22.632], [3.576, 4.82, 14.831], [3.255, 3.288, 18.393], [6.788, 9.659, 22.206], [1.859, 6.002, 15.24], [1.538, 6.994, 21.108], [6.789, 0.627, 20.811], [3.286, 8.405, 20.623], [0.015, 7.475, 17.067], [0.783, 8.286, 14.272], [0.195, 10.647, 13.262], [9.96, 1.985, 13.409], [7.222, 3.639, 14.342], [1.931, 3.248, 14.142], [5.595, 0.417, 12.551], [9.354, 6.609, 14.997], [0.484, 6.422, 14.036], [4.736, 0.576, 17.421], [7.546, 4.665, 17.436], [3.117, 9.874, 16.953], [2.893, 1.547, 14.552], [6.581, 1.173, 14.31], [5.064, 5.648, 15.815], [8.136, 5.182, 13.527], [8.063, 2.403, 12.934], [5.278, 3.763, 10.834], [5.356, 7.297, 11.551], [2.927, 9.976, 11.997]]}, "run_times": ["melt and quench of 2 cells with the learned potential PET-MAD, 64 runs (163 atoms): 2,509 to 5,820 s each on 4 vCPUs (AMD EPYC, Intel Xeon).", "r²SCAN relaxation, 128 runs (163 atoms): 96 to 949 s each on 16 vCPUs (AMD EPYC, Intel Xeon).", "HSE06 single point, 4 runs (163 atoms): 372 to 1,101 s each on 16 vCPUs (AMD EPYC, Intel Xeon)."]}